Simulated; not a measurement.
{"formula": "Ni3PdN", "space_group": "Cmmm", "property": "magnetic ground state among collinear orders", "method": {"name": "r²SCAN", "program": "dft", "known_error": "On metals of V to Ni other than oxides and halides in our tests, it told rightly whether a magnet has a net moment or is an antiferromagnet in 82 of 96, made strong magnets' net moments 14% too large on average, and gave moments to 13 of 22 that have no magnetic order. Its competing phases and elements may have used any of our builds. Put on one zero, their energies agreed within 0.13 meV per atom in nine of ten, but about one magnetic run in fifty ended in another state."}, "notes": ["The moments are spins alone, and a site's is that within a sphere whose radius is about 0.4 of its atom's shortest bond.", "A label such as Ni1 counts that element's sites, in the structure's order.", "Moments that are too large can reverse the polarisation's sign, as they do in iron.", "In our tests r²SCAN made most magnetic metals' net moments too large, a few by over half. A weak moment can be several times too large, and even a large one may not be real."], "caution": "Some of these results are doubtful; see the notes after them.", "structure": {"cell": {"a": 5.338, "b": 10.858, "c": 3.694}, "sites": [["Ni", "4e", 0.25, 0.25, 0], ["Ni", "4g", 0.2442, 0, 0], ["Ni", "4j", 0, 0.1251, 0.5], ["Pd", "4j", 0, 0.3744, 0.5], ["N", "4i", 0, 0.1287, 0]], "relaxed_in": "r²SCAN", "starting_structure": "a calculated one from the Alexandria database"}, "values": {"magnetic_order": "ferromagnetic", "kind_of_order_is_decided_in_this_method": true, "net_moment_μB_per_formula_unit": 0.95, "magnetisation_T": 0.21, "site_moments_μB": {"Ni1": 0.37, "Ni2": 0.2, "Ni3": 0.17, "Pd": 0.19, "N": 0.03}, "spin_polarisation_at_fermi_level_percent": -35, "list_of_orders": [{"order": "parallel spins", "energy_meV_per_magnetic_atom": 0}, {"order": "spins opposed in all of the Ni2–Ni2 pairs at 2.61 Å (0.3 μB on only 1/3 of the Ni and no moment on Pd)", "energy_meV_per_magnetic_atom": 5.3}, {"order": "no moments", "energy_meV_per_magnetic_atom": 5.7}]}, "ground_state": {"method": "r²SCAN", "program": "dft", "energy_above_hull_meV_per_atom": 42}, "notes_on_the_results": {"notes": ["By their coarse meshes of k-points, the list's energies can be several meV off.", "The polarisation is averaged over about 0.1 eV, and is negative since it favours the minority spin.", "The crystal lies 42 meV per atom above another structure of this formula, one built by analogy with a form of Fe₃PdN, in space group Pm-3m.", "The pairs that N bridges at over 140° are Ni–N–Ni at 3.69 Å (178°) and 3.79 Å (178°). DFT often gives a metal weak moments that the real one lacks, so this one's may not be real.", "This is the lowest state found from 56 collinear starts. The list's distances and energies, per magnetic atom, are from rougher runs with fewer k-points, on the structure relaxed from parallel spins. The atoms that count as magnetic here are 2/3 of the Ni and all of the Pd."]}}